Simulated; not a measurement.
{"formula": "EuNi5In", "space_group": "R-3m", "property": "Mössbauer parameters", "of": {"nucleus": "151Eu"}, "method": {"name": "r²SCAN", "program": "dft", "known_error": "In our tests its isomer shifts missed 26 measured ones by 1.3 mm/s on average, of a range of 14."}, "notes": ["The parameters are for atoms at rest. Velocities are for the γ ray of 21.54 keV. The coupling is eQVzz, for the ground level's tabulated quadrupole moment Q of +903 mb (Stone, IAEA, INDC(NDS)-0833, 2021). A site's number counts its element's sites in the structure's order.", "The isomer shift is against EuF₃, from the density at the nucleus by a straight line that is fitted to the measured shifts of 26 sites. It spreads the shifts of Eu(II) about half as widely again as they are measured. For Eu(III) it has held only in oxides and a fluoride. Beside Cl and Br, r²SCAN left that ion partly divalent, and its shift 4 mm/s too low. We haven't compared this nucleus's calculated couplings with measured ones.", "Spin–orbit coupling is left out, which can move the gradients at and beside Eu and In. In our tests it moved some heavy elements' by next to nothing, and Bi's in Bi₂Se₃ by over half.", "The gradients are those of the magnetic state, whose order, uneven filling of the orbitals or slight distortion can give a site a gradient or an asymmetry that the structure's symmetry forbids.", "In a metal, Eu that is really trivalent or of intermediate valence can come out too nearly divalent, with a shift that is several mm/s too low.", "The remaining notes are on the crystal's structure and ground state.", "r²SCAN puts Eu's filled 4f levels too high, which narrows the gap of a compound of divalent Eu or closes it, and its volume can be 5% too small. It also binds trivalent Eu too weakly, by about 0.6 eV for each Eu atom beyond its usual error, in our test against measurement.", "r²SCAN can give a metal moments that are too large, or that the real one lacks, and can choose the wrong order."], "structure": {"cell": {"a": 4.88, "c": 29.474}, "sites": [["Eu", "3a", 0, 0, 0], ["Eu", "3b", 0, 0, 0.5], ["Ni", "6c", 0, 0, 0.1662], ["Ni", "6c", 0, 0, 0.3001], ["Ni", "18h", 0.1659, 0.8341, 0.9007], ["In", "6c", 0, 0, 0.3896]], "relaxed_in": "r²SCAN", "starting_structure": "a measured one from the Crystallography Open Database"}, "values": {"sites": {"Eu1": {"isomer_shift_mm_per_s": -5.3, "quadrupole_coupling_mm_per_s": -0.23, "Vzz_1e21_V_per_m2": -0.181, "asymmetry": 0, "Vzz_axis": "along c"}, "Eu2": {"isomer_shift_mm_per_s": -2.4, "quadrupole_coupling_mm_per_s": 1.11, "Vzz_1e21_V_per_m2": 0.88, "asymmetry": 0, "Vzz_axis": "along c"}}, "mean_isomer_shift_mm_per_s": -3.8}, "ground_state": {"method": "r²SCAN", "program": "dft", "energy_above_hull_meV_per_atom": 8, "magnetic_order": "ferrimagnetic"}, "notes_on_the_results": {"notes": ["At Eu1, a coarser mesh of k-points changes the quadrupole coupling by 0.02 mm/s.", "No hyperfine field is given, since in our tests at Eu and Gd its contact part was 3 to 8 times the whole measured field."]}, "run_times": {"this_property": ["r²SCAN single point with electric field gradients, 2 runs (14 atoms, spin-polarised): 54 s (400 k-points) and 1.9 min (1,323 k-points) on 16 vCPUs (AMD EPYC)."]}}